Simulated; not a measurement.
{"formula": "K4(O2)F6", "space_group": "P-1", "property": "electric field gradients and quadrupole couplings", "method": {"name": "r²SCAN", "program": "dft", "known_error": "In our tests on 74 crystals, 83 quadrupole couplings of various elements lay typically 10% from the measured ones, and within 25% four times in five, though small ones can be far off."}, "notes": ["The gradients are for atoms at rest. Vzz is the tensor's principal value of largest size. A coupling is the size of eQVzz/h, for the isotope's tabulated quadrupole moment Q (Stone, IAEA, INDC(NDS)-0833, 2021). A site's number counts its element's sites in the structure's order."], "caution": "The crystal's structure or ground state is in some doubt; see the notes after the results.", "values": {"sites": {"K1": {"Vzz_1e21_V_per_m2": 1.93, "asymmetry": 0.78, "Vzz_axis": "at 73° to its shortest bond (to F)", "isotope": "39K", "quadrupole_coupling_size_MHz": 2.81, "highest_NQR_line_MHz": 1.54}, "K2": {"Vzz_1e21_V_per_m2": 1.53, "asymmetry": 0.5, "Vzz_axis": "at 60° to its shortest bond (to F)", "isotope": "39K", "quadrupole_coupling_size_MHz": 2.23, "highest_NQR_line_MHz": 1.16}, "O": {"Vzz_1e21_V_per_m2": 8.0, "asymmetry": 0.42, "isotope": "17O", "quadrupole_coupling_size_MHz": 4.95, "highest_NQR_line_MHz": 1.44}, "F1": {"Vzz_1e21_V_per_m2": 0.48, "asymmetry": 0.73}, "F2": {"Vzz_1e21_V_per_m2": 15.8, "asymmetry": 0.17}, "F3": {"Vzz_1e21_V_per_m2": 13.6, "asymmetry": 0.1}}}, "structure": {"cell": {"a": 5.297, "b": 6.518, "c": 8.037, "alpha": 65.9, "beta": 90.21, "gamma": 68.06}, "sites": [["K", "2i", 0.0512, 0.415, 0.2566], ["K", "2i", 0.3309, 0.8699, 0.9187], ["O", "2i", 0.474, 0.5788, 0.4278], ["F", "2i", 0.1396, 0.1842, 0.0537], ["F", "2i", 0.2554, 0.2698, 0.6138], ["F", "2i", 0.4597, 0.5538, 0.7652]], "relaxed_in": "r²SCAN", "starting_structure": "a calculated one from the Alexandria database"}, "ground_state": {"method": "r²SCAN", "program": "dft", "energy_above_hull_meV_per_atom": 72, "magnetic_order": "none"}, "notes_on_the_results": {"notes": ["The remaining notes are on the crystal's structure and ground state.", "In r²SCAN, a gap as narrow as this crystal's is often half the real one, or less."]}, "run_times": {"this_property": ["r²SCAN single point with electric field gradients (12 atoms, 192 k-points): 17 s on 16 vCPUs (Intel Xeon)."]}}